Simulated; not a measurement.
{"formula": "Hf2Mn3Si", "space_group": "P6_3/mmc", "property": "relaxed structure and formation energy", "method": {"name": "r²SCAN", "program": "dft", "known_error": "On magnetic metals in our tests, it missed measured formation enthalpies by 0.08 eV per atom and volumes by 2% on average. Its competing phases and elements may have used any of our builds. Put on one zero, their energies agreed within 0.13 meV per atom in nine of ten, but about one magnetic run in fifty ended in another state."}, "notes": ["A learned potential took the relaxation's first steps, and DFT finished it. No distortion of lower symmetry was looked for, except any that an order of spins or orbitals brings, so the crystal may be unstable against one.", "The values with spin–orbit coupling rest on a further run, with no atom moved and the spins started along c. All the others leave it out.", "The hull is built from a list of measured and predicted phases of these elements, in the same method. Most of those were relaxed by a learned potential and then loosely by DFT, which in a few left the potential's cell as it was.", "In our tests the cohesive energies of 22 transition metals missed by 0.4 eV per atom on average, and a compound carries its elements' errors in proportion.", "The states at the Fermi level are averaged over about 0.1 eV.", "The formation energy is relative to hcp Hf, antiferromagnetic δ-Mn (lower in r²SCAN than its usual form) and diamond Si.", "Our list of phases has no other structure of this formula, so none was compared.", "r²SCAN can give a metal moments that are too large, or that the real one lacks, and can choose the wrong order."], "caution": "Some of these results are doubtful; see the notes after them.", "values": {"formation_energy_eV_per_atom": -0.408, "energy_above_hull_meV_per_atom": 49, "cohesive_energy_eV_per_atom": 4.92, "band_gap_eV": 0.0, "states_at_fermi_level_per_eV_per_atom": 0.65, "unenhanced_sommerfeld_coefficient_mJ_per_K2_per_mol_of_atoms": 1.54, "density_g_per_cm3": 10.11, "volume_Å3_per_atom": 15.05, "magnetic_order": "ferrimagnetic", "kind_of_order_is_decided_in_this_method": false, "net_moment_μB_per_formula_unit": 1.46, "formation_energy_with_spin_orbit_eV_per_atom": -0.413, "band_gap_with_spin_orbit_eV": 0.0, "states_at_fermi_level_with_spin_orbit_per_eV_per_atom": 0.66, "dimensions_of_bonding": 3, "is_polar": false, "nearest_neighbours_Å": {"Mn–Mn": 2.46, "Mn–Si": 2.54, "Hf–Mn": 2.94}, "neighbours": {"Hf": "9 Mn (3 at 2.94 and 6 at 2.95 Å), 3 Si at 2.95 Å and 4 Hf at 3.08 Å", "Mn": "4 Mn (2 at 2.46 and 2 at 2.57 Å), 2 Si at 2.54 Å and 6 Hf (2 at 2.94 and 4 at 2.95 Å) [icosahedron]", "Si": "6 Mn at 2.54 Å and 6 Hf at 2.95 Å [icosahedron]"}, "lowest_mixture_of_other_formulas": [{"formula": "HfMn2", "space_group": "P6_3/mmc", "share_of_atoms": 0.5, "formation_energy_eV_per_atom": -0.192, "structure_is_from": "the Materials Project"}, {"formula": "HfMnSi", "space_group": "Pnma", "share_of_atoms": 0.5, "formation_energy_eV_per_atom": -0.723, "structure_is_from": "the Materials Project"}], "energy_above_that_mixture_meV_per_atom": 49}, "structure": {"cell": {"a": 5.034, "c": 8.23}, "sites": [["Hf", "4f", "1/3", "2/3", 0.0627], ["Mn", "6h", 0.8298, 0.6596, 0.25], ["Si", "2a", 0, 0, 0]], "relaxed_in": "r²SCAN", "before_relaxation": {"source": "a calculated one, made by putting other elements into a structure from the Materials Project or the Crystallography Open Database and relaxing it with the learned potential PET-OMat", "space_group": "P6_3/mmc", "cell": {"a": 4.903, "c": 8.137}, "sites": [["Hf", "4f", "1/3", "2/3", 0.0675], ["Mn", "6h", 0.8273, 0.6546, 0.25], ["Si", "2a", 0, 0, 0]]}}, "notes_on_the_results": {"notes": ["The relaxed crystal is itself among the listed phases, one built by analogy with a form of Hf₂Fe₃Si.", "The magnetic order is undecided, since the lowest states are too close to rank with confidence.", "In its magnetic order, a distortion strains the crystal by up to 1.5% and shifts atoms by up to 0.03 Å, which is averaged out in the structure that is given."]}, "run_times": {"relaxation_and_ground_state": ["r²SCAN single point, 3 runs (12 atoms, spin-polarised): from 14 s (75 k-points) to 40 s (320 k-points, light settings) on 4 vCPUs (Intel Xeon 6975P-C), summing to 83 s.", "r²SCAN relaxation (12 atoms, 320 k-points, spin-polarised, 7 steps): 47 s on 4 vCPUs (Intel Xeon 6975P-C).", "r²SCAN relaxation, 2 runs (12 atoms, 320 k-points, spin-polarised, 6 steps): 4 to 6 s each on one H100 GPU.", "r²SCAN relaxation, 5 runs (spin-polarised): from 18 s (12 atoms, 500 k-points, 3 steps) to 56 s (12 atoms, 320 k-points, 6 steps) on 16 vCPUs (AMD EPYC), summing to 3.0 min.", "r²SCAN single point, 16 runs: from 7 s (12 atoms, 320 k-points, light settings) to 3.0 min (12 atoms, 320 k-points, spin-polarised, light settings) on 4 vCPUs, summing to 15 min.", "r²SCAN single point, 7 runs (spin-polarised): from 9 s (12 atoms, 700 k-points) to 49 s (24 atoms, 240 k-points) on 16 vCPUs (AMD EPYC), summing to 2.4 min.", "r²SCAN single point with band energies (12 atoms, 500 k-points, bands at 200 k-points, spin-polarised): 4 s on one H100 GPU.", "r²SCAN single point with density of states (12 atoms, 108 k-points, 864-point k-mesh for the density of states, spin-polarised): 19 s on 16 vCPUs (AMD EPYC).", "r²SCAN+SOC single point with density of states (12 atoms, 108 k-points, 864-point k-mesh for the density of states): 2.9 min on 16 vCPUs (AMD EPYC).", "Together these used 3.5 vCPU-hours and 15 s of an H100."]}}